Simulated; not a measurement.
{"formula": "Sn2IF3", "space_group": "Cmcm", "property": "surface energy and band edges", "of": {"face": "(0 1 0)", "termination": "half a plane of I, with 2 Sn at 2.02 Å beneath it as cut"}, "method": {"name": "r²SCAN on a slab, with HSE06 for the band edges that are marked so", "program": "dft", "known_error": "In our tests on ten faces, ionisation energies were on average 0.4 eV off in HSE06 and 0.8 in r²SCAN, and up to 1.1 and 1.7 too low (MgO), and seven faces' affinities 0.3 and 0.4 eV off on average, and up to 0.9 and 1.2; the surface energy is untested."}, "notes": ["The cut leaves half of one plane on each side, and a face that ends in a whole plane can have very different values.", "The cut breaks 20.5 Sn–I (3.93 Å) bonds per nm², for the two new faces together.", "The slab is bare and stoichiometric. A learned potential (PET-OMat) chose its cut and starting positions, from which r²SCAN relaxed it, with its middle held. A reconstruction may have been missed.", "The remaining notes are on the crystal's structure and ground state.", "The gap of a halide in r²SCAN is typically 25 to 35% too narrow, by our tests.", "With spin–orbit coupling a gap in r²SCAN is usually too narrow, so it needn't be nearer the real one than the gap without."], "caution": "Some of these results are doubtful; see the notes after them.", "structure": {"cell": {"a": 4.311, "b": 14.168, "c": 9.055}, "sites": [["Sn", "8f", 0, 0.1416, 0.0382], ["I", "4c", 0, 0.4987, 0.25], ["F", "4c", 0, 0.2077, 0.25], ["F", "8f", 0, 0.2902, 0.5399]], "relaxed_in": "r²SCAN", "starting_structure": "a calculated one from the Materials Project", "slab": {"atoms": 36, "thickness_A": 21.3, "surface_cell": {"a": 4.31, "b": 9.05, "gamma": 90.0}}}, "values": {"surface_energy_J_per_m2": 0.11, "ionisation_energy_eV": 6.05, "electron_affinity_eV": 3.24, "ionisation_energy_hse06_eV": 6.35, "electron_affinity_hse06_eV": 3.09, "gap_at_face_eV": 2.81, "tensile_surface_stress_averaged_over_directions_N_per_m": 0.1, "outer_atoms_move_out_from_slab_middle_A": {"I": -0.18}}, "ground_state": {"method": "r²SCAN", "program": "dft", "energy_above_hull_meV_per_atom": 0, "magnetic_order": "none"}, "notes_on_the_results": {"notes": ["The face is weakly bound and r²SCAN lacks long-range dispersion forces, so its surface energy may be too low.", "The values leave out spin–orbit coupling, which takes the crystal's gap from 2.81 to 2.69 eV, and can move both band edges."]}, "run_times": {"this_property": ["The learned potential PET-OMat, first guess at the structure, which DFT may not use (12 atoms): 8 s on 4 vCPUs (AMD EPYC).", "The learned potential PET-OMat, screening and relaxations of candidate slabs, 3 runs (at most 128 atoms): from 56 s (1 face) to 3.9 min (14 faces) on 16 vCPUs, summing to 8.0 min.", "r²SCAN relaxation in a fixed cell, 10 runs (cell with vacuum): from 17 s (24 atoms, 8 k-points, 4 steps) to 7.4 min (120 atoms, 4 k-points, 8 steps) on 16 vCPUs (Intel Xeon), summing to 29 min.", "r²SCAN single point, 6 runs: from 27 s (12 atoms, 60 k-points) to 68 s (60 atoms, 2 k-points, cell with vacuum) on 4 vCPUs (Intel Xeon), summing to 4.0 min.", "r²SCAN single point, 12 runs (cell with vacuum): from 13 s (84 atoms, 1 k-point) to 2.7 min (84 atoms, 4 k-points) on 16 vCPUs, summing to 14 min.", "r²SCAN single point with band energies, 5 runs (cell with vacuum): from 52 s (36 atoms, 15 k-points, bands at 21 k-points) to 5.2 min (120 atoms, 4 k-points, bands at 14 k-points) on 16 vCPUs (Intel Xeon), summing to 15 min.", "r²SCAN single point with band energies, 2 runs (12 atoms, bands at 1 k-point): 16 s (45 k-points) and 20 s (48 k-points) on 4 vCPUs (Intel Xeon).", "HSE06 single point with band energies (12 atoms, 48 k-points, bands at 6 k-points): 40 s on 16 vCPUs (AMD EPYC).", "HSE06 single point, 5 runs (cell with vacuum): from 56 s (24 atoms, 6 k-points) to 3.3 min (60 atoms, 2 k-points) on 16 vCPUs (Intel Xeon), summing to 11 min.", "Together these used 21 vCPU-hours.", "These runs were for 5 cuts of its faces together."]}}